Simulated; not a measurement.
{"formula": "RbTl2MnCl5", "space_group": "I4/mcm", "property": "magnetic ordering temperature, exchange couplings and magnons", "method": {"name": "r²SCAN+U+rVV10 (U = 1.7 eV on Mn) fit to collinear orders' energies, with a classical Monte Carlo", "program": "The DFT code and UppASD 6.0.2", "known_error": "On oxides and fluorides with a U it was mostly too low, and came within a quarter of the measured ordering temperature for 7 of 9 in our first test but only 1 of 11 in a second, where it gave 0.1 to 2 times the measured one, and it was far too high for a ferromagnetic iodide."}, "notes": ["The couplings are from the energies of collinear orders, with the relaxed crystal held. 10 runs were made, in cells of up to 36 atoms. The k-meshes have 8 to 16 points.", "The magnons are from linear spin-wave theory without anisotropy.", "The Curie–Weiss temperature is much rougher than an ordering temperature, and can have the wrong sign where couplings compete.", "A coupling's neighbours are the number of such pairs that an atom of its first site has, on average.", "With the same couplings, quantum spins S would have mean-field and Curie–Weiss temperatures (S + 1)/S times as large as these classical ones.", "With a U the couplings and magnons may still be too strong. Classical spins order too low, which can hide that in the temperature.", "The values leave out spin–orbit coupling.", "The remaining notes are on the crystal's structure and ground state.", "In our tests on five chlorides and bromides, the gap in r²SCAN with a U was up to 1.5 eV too narrow.", "With spin–orbit coupling a gap in r²SCAN+U+rVV10 is usually too narrow, so it needn't be nearer the real one than the gap without.", "r²SCAN+U+rVV10 can choose the wrong magnetic order, or give one to a crystal that really has none."], "values": {"neel_temperature_K": 4.1, "mean_field_temperature_K": 5.8, "curie_weiss_temperature_K": -5.8, "model_keeps_the_order": true, "magnon_bandwidth_meV": 0.59, "fastest_magnon_speed_km_per_s": 0.33, "mean_spins_with_what_they_induce_μB": {"Mn": 5.0}, "chief_couplings": [{"pair": "Mn–Mn", "distance_Å": 5.85, "neighbours": 4, "spins": "opposed", "J_meV": -0.3}, {"pair": "Mn–Mn", "distance_Å": 7.43, "neighbours": 2, "spins": "opposed", "J_meV": -0.14}]}, "structure": {"cell": {"a": 8.273, "c": 14.864}, "sites": [["Rb", "4a", 0, 0, 0.25], ["Tl", "8h", 0.1558, 0.6558, 0], ["Mn", "4b", 0, 0.5, 0.25], ["Cl", "4c", 0, 0, 0], ["Cl", "16l", 0.1587, 0.6587, 0.3477]], "relaxed_in": "r²SCAN+U+rVV10 (U = 1.7 eV on Mn)", "starting_structure": "a calculated one from the Alexandria database"}, "ground_state": {"method": "r²SCAN+U+rVV10", "program": "dft", "energy_above_hull_meV_per_atom": 19, "magnetic_order": "antiferromagnetic"}, "notes_on_the_results": {"notes": ["They are fitted to E = −Σ J e·e over pairs of unit vectors, so a positive J favours parallel spins. There are 3 couplings, out to 8.3 Å, which take in those of longer bonds. Of the couplings, 1 is too small to tell from none, and taken as none. The fit misses the energies by 0.01 meV per spin, where those energies span 1.5 meV per spin.", "All of one atom's couplings add up to: Mn +1.49 meV. In such a sum each counts as positive where it favours this order. In the model, parallel spins lie 1.5 meV per spin above this order, with the structure held.", "In the model this order is stable against every small turn, so no spiral, canting or other order lies lower."]}, "run_times": {"this_property": ["r²SCAN+U+rVV10 single point, 2 runs (18 atoms, 16 k-points, spin-polarised): 24 to 40 s each on 4 vCPUs (Intel Xeon).", "r²SCAN+U+rVV10 single point, 8 runs (36 atoms, spin-polarised): from 8 s to 24 s (both of those: 8 k-points) on 16 vCPUs, summing to 2.3 min.", "UppASD, classical Heisenberg Monte Carlo temperature scan with the model's ground state and spin waves (2 spins and 6 couplings per cell, supercells of some thousands of spins): 24 s on 16 vCPUs (AMD EPYC).", "Together these used 47 vCPU-minutes."]}}